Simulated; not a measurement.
{"material": "amorphous La₀.₉Sc₀.₁O₁.₅ on Ga₂AsP", "family": "amorphous insulators on silicon, germanium and other cubic channels", "design": {"channel": "Ga2AsP", "host": "La", "guest": "Sc", "share": 0.1, "nitrogen": 0}, "what": "one cell of amorphous La₀.₉Sc₀.₁O₁.₅", "formula": "La34Sc4O57", "method": "Quenched from the melt with the learned potential PET-MAD, which also gave the vibrations, and relaxed with its cell in r²SCAN (our DFT code). The gap with vibrations is from one snapshot, so its difference from the gap at rest is noisy. A gap is at Γ. It passes over one filled level for every 20 anions, and up to as many empty ones that are spread over fewer than ten atoms. The optical permittivity is from r²SCAN in VASP.", "check_against_measurements": {"summary": "This method failed its check, against internal photoemission from one group on 12 channels and photoemission from seven groups on silicon. Between channels, a change in the insulator's conduction edge over the channel's valence edge was 0.68 eV off (root mean square), where 0.5 was allowed and predicting no change gives 0.70. A change of insulator was 0.69 eV off for electrons, against 0.64, and 0.87 for holes, against 0.92. Without silica, both were about twice as far off as predicting no change. Against internal photoemission, the conduction edges of insulators other than silica lay 0.5 eV too low on silicon, on average, and 0.5 eV too high on germanium. Barriers for holes were 0.7 eV too high on average, and Al₂O₃'s and HfO₂'s on silicon 0.9 to 2.3 eV too high. Nine of the alloy channels weren't compared, SiGe among them. The channel's gap, which the barrier for electrons subtracts, is unchecked, as are the density, the permittivity and the bonds.", "properties": {}}, "caveats": ["By our own rule, a cell is partly crystallised if its cations' strongest Bragg peak is over half a perfect crystal's. Glassy ones have 0.15 to 0.4 of it, and some lie between.", "The hybrid's gaps of these glasses can miss those of real films by about 2 eV either way. Silica's is 9.9 eV against a measured 8.9 (Afanas'ev and Stesmans, 2000)."], "quench_ps": 13.8, "partly_crystallised": false, "density_g_cm3": 5.913, "optical_permittivity_zz": 4.181, "gap_ev": {"r2scan": 3.757, "hse06": 4.748, "dielectric_dependent_pbe0": 5.393, "dielectric_dependent_pbe0_with_vibrations": 5.15}, "cations": {"La": {"anions_around": 6.294, "median_bond_angstrom": 2.469}, "Sc": {"anions_around": 5.25, "median_bond_angstrom": 2.05}}, "largest_force_left_ev_angstrom": 0.037, "structure_from_learned_potential": {"lattice_angstrom": [[11.747, 0.0, 0.0], [0.0, 11.747, 0.0], [0.0, 0.0, 11.747]], "sites_fractional": [["O", 0.4039, 0.5955, 0.2711], ["La", 0.0527, 0.6986, 0.4063], ["Sc", 0.9436, 0.4272, 0.943], ["O", 0.1976, 0.36, 0.7146], ["La", 0.7837, 0.7273, 0.2627], ["Sc", 0.4276, 0.3104, 0.5275], ["O", 0.6487, 0.579, 0.2378], ["O", 0.2065, 0.812, 0.3526], ["La", 0.8409, 0.566, 0.5527], ["O", 0.0049, 0.0326, 0.2041], ["La", 0.9884, 0.3225, 0.6883], ["La", 0.3624, 0.1284, 0.0833], ["La", 0.3113, 0.413, 0.2573], ["O", 0.5834, 0.2236, 0.567], ["O", 0.9976, 0.2716, 0.8951], ["La", 0.5386, 0.3434, 0.9695], ["O", 0.884, 0.5229, 0.3408], ["La", 0.059, 0.1863, 0.0691], ["La", 0.5323, 0.0706, 0.7587], ["O", 0.558, 0.9523, 0.5986], ["O", 0.1362, 0.5278, 0.3111], ["O", 0.0679, 0.8794, 0.8289], ["O", 0.8671, 0.1615, 0.6955], ["O", 0.2656, 0.3308, 0.4604], ["La", 0.7654, 0.6313, 0.8827], ["O", 0.3384, 0.2907, 0.9382], ["La", 0.5269, 0.9223, 0.2711], ["La", 0.6411, 0.8889, 0.9961], ["La", 0.0104, 0.982, 0.644], ["O", 0.0256, 0.2521, 0.4977], ["O", 0.6556, 0.4965, 0.0116], ["Sc", 0.1849, 0.1892, 0.5387], ["O", 0.6437, 0.5939, 0.619], ["La", 0.5086, 0.6046, 0.0786], ["La", 0.9805, 0.8802, 0.0374], ["O", 0.4522, 0.3159, 0.1487], ["La", 0.53, 0.593, 0.419], ["O", 0.5904, 0.7249, 0.8944], ["O", 0.45, 0.5195, 0.891], ["La", 0.1805, 0.0133, 0.3021], ["O", 0.4893, 0.7933, 0.1158], ["O", 0.1087, 0.1446, 0.6887], ["O", 0.3122, 0.949, 0.1656], ["O", 0.8583, 0.7393, 0.4467], ["La", 0.2573, 0.8929, 0.9064], ["La", 0.7879, 0.1734, 0.5077], ["O", 0.0616, 0.538, 0.9025], ["O", 0.406, 0.0415, 0.9], ["O", 0.0396, 0.541, 0.583], ["O", 0.8152, 0.7932, 0.9881], ["O", 0.6228, 0.7775, 0.3963], ["La", 0.2986, 0.8549, 0.5458], ["O", 0.1589, 0.7685, 0.0381], ["La", 0.2918, 0.7469, 0.1894], ["La", 0.0594, 0.6916, 0.7502], ["O", 0.389, 0.9898, 0.4059], ["O", 0.5469, 0.0799, 0.1512], ["O", 0.8842, 0.0629, 0.0169], ["O", 0.381, 0.6704, 0.5381], ["O", 0.2677, 0.54, 0.0896], ["O", 0.255, 0.6078, 0.7487], ["O", 0.3534, 0.8408, 0.7413], ["O", 0.3618, 0.1568, 0.605], ["La", 0.4568, 0.659, 0.7386], ["La", 0.5932, 0.2449, 0.2648], ["O", 0.7117, 0.2614, 0.0852], ["La", 0.6447, 0.3921, 0.6818], ["La", 0.0646, 0.588, 0.118], ["La", 0.7993, 0.1735, 0.8793], ["O", 0.1827, 0.0757, 0.964], ["La", 0.0014, 0.3706, 0.3432], ["O", 0.1551, 0.0271, 0.498], ["O", 0.6862, 0.0087, 0.8478], ["O", 0.2112, 0.2046, 0.2075], ["La", 0.257, 0.4723, 0.8963], ["O", 0.8034, 0.3695, 0.5696], ["O", 0.4887, 0.3764, 0.3802], ["La", 0.7227, 0.8369, 0.562], ["O", 0.8126, 0.2551, 0.3152], ["O", 0.6262, 0.0804, 0.38], ["O", 0.4462, 0.4411, 0.6247], ["Sc", 0.5012, 0.0721, 0.4999], ["O", 0.6141, 0.2465, 0.8179], ["O", 0.9896, 0.3764, 0.1241], ["La", 0.2399, 0.5058, 0.5796], ["O", 0.8452, 0.9822, 0.5322], ["O", 0.8629, 0.701, 0.7085], ["La", 0.7773, 0.4406, 0.1665], ["O", 0.829, 0.4303, 0.8136], ["O", 0.1074, 0.7964, 0.5846], ["La", 0.2585, 0.1816, 0.8027], ["O", 0.7246, 0.906, 0.1899], ["O", 0.8762, 0.5584, 0.044], ["La", 0.8081, 0.0827, 0.1983], ["O", 0.983, 0.7448, 0.2133]]}, "structure_after_r2scan": {"lattice_angstrom": [[11.782, 0.036, -0.14], [0.036, 11.643, 0.291], [-0.14, 0.291, 11.912]], "sites_fractional": [["O", 0.3971, 0.5911, 0.2797], ["La", 0.0467, 0.7026, 0.3944], ["Sc", 0.943, 0.4305, 0.939], ["O", 0.2003, 0.3521, 0.7101], ["La", 0.7743, 0.724, 0.2587], ["Sc", 0.4214, 0.3021, 0.5298], ["O", 0.6465, 0.5614, 0.246], ["O", 0.2006, 0.8191, 0.35], ["La", 0.8418, 0.5666, 0.5489], ["O", 0.0089, 0.0858, 0.2348], ["La", 0.9893, 0.3209, 0.6913], ["La", 0.3713, 0.1281, 0.0759], ["La", 0.3067, 0.4057, 0.2577], ["O", 0.5799, 0.2168, 0.5735], ["O", 0.9988, 0.2751, 0.8966], ["La", 0.5524, 0.3448, 0.9659], ["O", 0.8889, 0.527, 0.3385], ["La", 0.0684, 0.1902, 0.071], ["La", 0.5403, 0.0681, 0.7606], ["O", 0.5588, 0.9442, 0.6074], ["O", 0.1357, 0.5323, 0.3074], ["O", 0.0572, 0.8701, 0.8287], ["O", 0.8653, 0.1635, 0.6992], ["O", 0.2568, 0.3279, 0.4607], ["La", 0.7553, 0.6362, 0.8742], ["O", 0.3527, 0.284, 0.9301], ["La", 0.5292, 0.9275, 0.2731], ["La", 0.6251, 0.8824, 0.9966], ["La", 0.0069, 0.9766, 0.6444], ["O", 0.018, 0.2526, 0.5049], ["O", 0.6569, 0.5048, 0.0131], ["Sc", 0.179, 0.1881, 0.5444], ["O", 0.6448, 0.5966, 0.615], ["La", 0.5011, 0.5855, 0.0984], ["La", 0.9687, 0.8691, 0.0211], ["O", 0.4707, 0.3549, 0.1431], ["La", 0.5231, 0.5889, 0.4283], ["O", 0.5851, 0.7391, 0.8717], ["O", 0.4526, 0.5186, 0.8872], ["La", 0.1917, 0.0248, 0.3054], ["O", 0.4908, 0.7823, 0.1239], ["O", 0.1104, 0.1347, 0.6935], ["O", 0.3258, 0.9528, 0.1756], ["O", 0.855, 0.7434, 0.4361], ["La", 0.2536, 0.8915, 0.9063], ["La", 0.7854, 0.175, 0.5106], ["O", 0.0673, 0.5348, 0.9003], ["O", 0.4206, 0.0246, 0.9058], ["O", 0.0358, 0.5334, 0.587], ["O", 0.7996, 0.7867, 0.99], ["O", 0.6159, 0.7711, 0.3933], ["La", 0.2901, 0.8584, 0.5458], ["O", 0.1613, 0.7725, 0.0429], ["La", 0.2925, 0.7518, 0.1975], ["La", 0.0588, 0.6842, 0.7432], ["O", 0.3904, 0.9905, 0.4088], ["O", 0.5491, 0.0992, 0.1594], ["O", 0.9046, 0.0594, 0.0265], ["O", 0.3765, 0.6741, 0.5368], ["O", 0.2684, 0.5336, 0.087], ["O", 0.2533, 0.5993, 0.7436], ["O", 0.3341, 0.8384, 0.742], ["O", 0.3592, 0.1484, 0.609], ["La", 0.4515, 0.6656, 0.738], ["La", 0.5925, 0.2548, 0.2713], ["O", 0.7344, 0.2614, 0.0716], ["La", 0.6438, 0.391, 0.6782], ["La", 0.0687, 0.5866, 0.1134], ["La", 0.8057, 0.171, 0.8838], ["O", 0.1922, 0.0749, 0.9647], ["La", 1.0, 0.3697, 0.3449], ["O", 0.1545, 0.0304, 0.4971], ["O", 0.6912, 0.0121, 0.8625], ["O", 0.2355, 0.2099, 0.1984], ["La", 0.2625, 0.4667, 0.8976], ["O", 0.7956, 0.3726, 0.5662], ["O", 0.4771, 0.3593, 0.3813], ["La", 0.7197, 0.8297, 0.5589], ["O", 0.8035, 0.2639, 0.314], ["O", 0.6246, 0.0791, 0.3889], ["O", 0.4465, 0.4403, 0.6097], ["Sc", 0.5032, 0.0664, 0.5039], ["O", 0.6186, 0.245, 0.8174], ["O", 0.9975, 0.377, 0.1255], ["La", 0.2394, 0.5054, 0.5769], ["O", 0.8392, 0.9823, 0.5427], ["O", 0.8593, 0.7058, 0.6993], ["La", 0.7831, 0.44, 0.1606], ["O", 0.8266, 0.4366, 0.8099], ["O", 0.1018, 0.7935, 0.5791], ["La", 0.2655, 0.1768, 0.7989], ["O", 0.7207, 0.9115, 0.1882], ["O", 0.881, 0.5589, 0.0325], ["La", 0.8128, 0.091, 0.1974], ["O", 0.9752, 0.7468, 0.2042]]}, "run_times": ["r²SCAN and HSE06 on the channel's crystal in our DFT code (8 atoms): 49 s on 16 vCPUs (AMD EPYC).", "melt, quench and vibrations of the glass with PET-MAD, 6 runs (95 atoms): 1,626 to 1,825 s each on 4 vCPUs (AMD EPYC).", "r²SCAN relaxation of the glass in our DFT code, 6 runs (95 atoms): 167 to 710 s each on 16 vCPUs (AMD EPYC, Intel Xeon).", "levels of the glass in our DFT code, once with HSE06 and twice with dielectric-dependent PBE0, 6 runs (95 atoms): 281 to 521 s each on 16 vCPUs (AMD EPYC).", "melt and quench of the insulator on the channel with PET-MAD, 10 runs (210 atoms): 858 to 1,467 s each on 16 vCPUs (AMD EPYC).", "r²SCAN relaxation of the stack in our DFT code, 10 runs (210 atoms): 253 to 633 s each on 16 vCPUs (AMD EPYC, Intel Xeon)."]}